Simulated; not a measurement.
{"material": "amorphous Nb₀.₆Y₀.₄O₁.₈N₀.₂ on 4H-SiC", "family": "amorphous insulators on GaN and silicon carbide", "design": {"channel": "4H-SiC", "host": "Nb", "guest": "Y", "share": 0.4, "nitrogen": 0.1}, "what": "one periodic stack of amorphous Nb₀.₆Y₀.₄O₁.₈N₀.₂ and 4H-SiC(0001), with two interfaces", "formula": "Nb19Y13C120H24N8O67Si120", "method": "Quenched from the melt with the learned potential PET-MAD, and partly relaxed in r²SCAN with the channel's inner planes held. The barriers use this stack's line-up, HSE06 edges for the channel, and dielectric-dependent PBE0 edges for the vibrating glass. The channel is two mirrored halves, whose backs are capped with hydrogen and face each other across a gap.", "check_against_measurements": {"summary": "Barriers for holes were compared with 18 photoemission values from three groups, mostly of simple oxides on GaN. A change of insulator within one group's values was 0.63 eV off, against 1.03 eV for predicting no change, but among the metal oxides alone it was hardly better than predicting no change. Barriers for electrons failed the same check (1.6 eV off, no better than no change), and oxynitrides, the interface's own dipole and the other properties are unchecked.", "properties": {"barrier for holes": {"bar": "missed, with an error in a change of 0.63 eV, where 0.5 was allowed and predicting no change gives 1.03", "least_change_taken_as_resolved": "0.65 eV"}}, "failed": {"barrier for electrons": "an error in a change of 1.63 eV, against a bar of 0.50 and 1.60 for predicting no change"}}, "known_limit": "Against 12 measured cases on GaN and SiC, ten of this method's conduction edges were within about 0.8 eV, as often high as low. MgO's was about 3 eV too low, and that of an oxide of Al and Ti 1.5 eV too high. So a change in the barrier for electrons between insulators was no better than predicting none.", "caveats": ["By our own rule, a cell is partly crystallised if its cations' strongest Bragg peak is over half a perfect crystal's. Glassy ones have 0.15 to 0.4 of it, and some lie between.", "The hybrid's gaps of these glasses can miss those of real films by about 2 eV either way. Silica's is 9.9 eV against a measured 8.9 (Afanas'ev and Stesmans, 2000), and MgO's barriers on GaN are 2.3 eV for holes and 0.1 for electrons, against a measured 1.2 and 2.8 (Supardan and colleagues, 2019)."], "quench_ps": 13.8, "partly_crystallised": false, "strongest_bragg_peak_of_the_cations": 0.237, "barriers_ev": {"electrons": -0.429, "holes": 1.91}, "r2scan_gap_at_one_k_point_ev": 1.484, "largest_force_left_ev_angstrom": 0.107, "structure_from_learned_potential": {"lattice_angstrom": [[9.228, 5.328, 0.0], [-9.228, 5.328, 0.0], [0.0, 0.0, 45.765]], "sites_fractional": [["Si", 0.0011, 0.5051, 0.5981], ["Si", 0.1673, 0.8388, 0.6005], ["Si", 0.0002, 0.0031, 0.5974], ["Si", 0.1647, 0.3391, 0.599], ["Si", 0.3375, 0.6745, 0.599], ["Si", 0.3346, 0.1795, 0.5993], ["Si", 0.5027, 0.5046, 0.5994], ["Si", 0.6683, 0.8369, 0.5985], ["Si", 0.5038, 0.0055, 0.5992], ["Si", 0.6642, 0.3355, 0.5977], ["Si", 0.834, 0.6712, 0.5971], ["Si", 0.8333, 0.1757, 0.5997], ["C", 0.1693, 0.6726, 0.5856], ["C", 0.3355, 0.0077, 0.5871], ["C", 0.1662, 0.172, 0.5847], ["C", 0.3348, 0.5048, 0.5863], ["C", 0.5027, 0.8392, 0.5849], ["C", 0.5009, 0.3396, 0.5844], ["C", 0.6666, 0.6705, 0.5845], ["C", 0.8333, 0.0059, 0.5858], ["C", 0.6666, 0.1702, 0.5846], ["C", 0.8331, 0.5028, 0.5851], ["C", 0.0018, 0.8372, 0.5846], ["C", 0.9999, 0.3382, 0.5846], ["Si", 0.1673, 0.6678, 0.5442], ["Si", 0.3337, 0.0015, 0.5447], ["Si", 0.1667, 0.1677, 0.5437], ["Si", 0.3335, 0.5007, 0.5443], ["Si", 0.5005, 0.8344, 0.5438], ["Si", 0.4999, 0.3343, 0.5436], ["Si", 0.6662, 0.6671, 0.5436], ["Si", 0.8331, 0.0012, 0.5441], ["Si", 0.6665, 0.1668, 0.5437], ["Si", 0.8332, 0.5001, 0.5437], ["Si", 0.0006, 0.834, 0.5436], ["Si", 0.9999, 0.3338, 0.5438], ["C", 0.1667, 0.5, 0.5301], ["C", 0.3333, 0.8333, 0.5301], ["C", 0.1667, 1.0, 0.5301], ["C", 0.3333, 0.3333, 0.5301], ["C", 0.5, 0.6667, 0.5301], ["C", 0.5, 0.1667, 0.5301], ["C", 0.6667, 0.5, 0.5301], ["C", 0.8333, 0.8333, 0.5301], ["C", 0.6667, 1.0, 0.5301], ["C", 0.8333, 0.3333, 0.5301], ["C", 0.0, 0.6667, 0.5301], ["C", 0.0, 0.1667, 0.5301], ["Si", 0.1667, 0.5, 0.4888], ["Si", 0.3333, 0.8333, 0.4888], ["Si", 0.1667, 1.0, 0.4888], ["Si", 0.3333, 0.3333, 0.4888], ["Si", 0.5, 0.6667, 0.4888], ["Si", 0.5, 0.1667, 0.4888], ["Si", 0.6667, 0.5, 0.4888], ["Si", 0.8333, 0.8333, 0.4888], ["Si", 0.6667, 1.0, 0.4888], ["Si", 0.8333, 0.3333, 0.4888], ["Si", 0.0, 0.6667, 0.4888], ["Si", 0.0, 0.1667, 0.4888], ["C", 0.1667, 0.6667, 0.475], ["C", 0.3333, 0.0, 0.475], ["C", 0.1667, 0.1667, 0.475], ["C", 0.3333, 0.5, 0.475], ["C", 0.5, 0.8333, 0.475], ["C", 0.5, 0.3333, 0.475], ["C", 0.6667, 0.6667, 0.475], ["C", 0.8333, 0.0, 0.475], ["C", 0.6667, 0.1667, 0.475], ["C", 0.8333, 0.5, 0.475], ["C", 0.0, 0.8333, 0.475], ["C", 0.0, 0.3333, 0.475], ["Si", 0.1667, 0.6667, 0.4337], ["Si", 0.3333, 0.0, 0.4337], ["Si", 0.1667, 0.1667, 0.4337], ["Si", 0.3333, 0.5, 0.4337], ["Si", 0.5, 0.8333, 0.4337], ["Si", 0.5, 0.3333, 0.4337], ["Si", 0.6667, 0.6667, 0.4337], ["Si", 0.8333, 0.0, 0.4337], ["Si", 0.6667, 0.1667, 0.4337], ["Si", 0.8333, 0.5, 0.4337], ["Si", 0.0, 0.8333, 0.4337], ["Si", 0.0, 0.3333, 0.4337], ["C", 1.0, 0.5, 0.4201], ["C", 0.1667, 0.8333, 0.4201], ["C", 0.0, 0.0, 0.4201], ["C", 0.1667, 0.3333, 0.4201], ["C", 0.3333, 0.6667, 0.4201], ["C", 0.3333, 0.1667, 0.4201], ["C", 0.5, 0.5, 0.4201], ["C", 0.6667, 0.8333, 0.4201], ["C", 0.5, 1.0, 0.4201], ["C", 0.6667, 0.3333, 0.4201], ["C", 0.8333, 0.6667, 0.4201], ["C", 0.8333, 0.1667, 0.4201], ["Si", 1.0, 0.5, 0.3787], ["Si", 0.1667, 0.8333, 0.3787], ["Si", 0.0, 0.0, 0.3787], ["Si", 0.1667, 0.3333, 0.3787], ["Si", 0.3333, 0.6667, 0.3787], ["Si", 0.3333, 0.1667, 0.3787], ["Si", 0.5, 0.5, 0.3787], ["Si", 0.6667, 0.8333, 0.3787], ["Si", 0.5, 1.0, 0.3787], ["Si", 0.6667, 0.3333, 0.3787], ["Si", 0.8333, 0.6667, 0.3787], ["Si", 0.8333, 0.1667, 0.3787], ["C", 0.1667, 0.6667, 0.365], ["C", 0.3333, 0.0, 0.365], ["C", 0.1667, 0.1667, 0.365], ["C", 0.3333, 0.5, 0.365], ["C", 0.5, 0.8333, 0.365], ["C", 0.5, 0.3333, 0.365], ["C", 0.6667, 0.6667, 0.365], ["C", 0.8333, 0.0, 0.365], ["C", 0.6667, 0.1667, 0.365], ["C", 0.8333, 0.5, 0.365], ["C", 0.0, 0.8333, 0.365], ["C", 0.0, 0.3333, 0.365], ["H", 0.1667, 0.6667, 0.3416], ["H", 0.3333, 0.0, 0.3416], ["H", 0.1667, 0.1667, 0.3416], ["H", 0.3333, 0.5, 0.3416], ["H", 0.5, 0.8333, 0.3416], ["H", 0.5, 0.3333, 0.3416], ["H", 0.6667, 0.6667, 0.3416], ["H", 0.8333, 0.0, 0.3416], ["H", 0.6667, 0.1667, 0.3416], ["H", 0.8333, 0.5, 0.3416], ["H", 0.0, 0.8333, 0.3416], ["H", 0.0, 0.3333, 0.3416], ["Si", 0.998, 0.5011, 0.9979], ["Si", 0.1641, 0.8362, 0.9978], ["Si", 0.9993, 0.0023, 0.9997], ["Si", 0.1642, 0.336, 0.9999], ["Si", 0.3307, 0.6666, 0.9991], ["Si", 0.3352, 0.1716, 0.9988], ["Si", 0.5025, 0.5027, 0.9999], ["Si", 0.6736, 0.838, 0.9997], ["Si", 0.4999, 0.9991, 0.9979], ["Si", 0.6667, 0.3342, 0.9995], ["Si", 0.8339, 0.6658, 0.0007], ["Si", 0.8329, 0.1677, 0.0013], ["C", 0.1655, 0.6698, 0.0124], ["C", 0.333, 0.0014, 0.0118], ["C", 0.1663, 0.1686, 0.013], ["C", 0.333, 0.5018, 0.0133], ["C", 0.5011, 0.8332, 0.0124], ["C", 0.5006, 0.3351, 0.0138], ["C", 0.6686, 0.6691, 0.0135], ["C", 0.8358, 0.0028, 0.0145], ["C", 0.6644, 0.1655, 0.0131], ["C", 0.8335, 0.5001, 0.0137], ["C", 0.0002, 0.8359, 0.0132], ["C", 0.9993, 0.3362, 0.0134], ["Si", 0.1663, 0.6675, 0.0542], ["Si", 0.3333, 0.0001, 0.0541], ["Si", 0.1666, 0.167, 0.0546], ["Si", 0.3332, 0.5003, 0.0548], ["Si", 0.5001, 0.8333, 0.0543], ["Si", 0.5, 0.3335, 0.0548], ["Si", 0.6668, 0.6669, 0.0549], ["Si", 0.8339, 0.0003, 0.0553], ["Si", 0.6657, 0.1661, 0.0546], ["Si", 0.8335, 0.4999, 0.0548], ["Si", 0.0005, 0.8339, 0.0547], ["Si", 0.0001, 0.3343, 0.0548], ["C", 0.1667, 0.5, 0.0687], ["C", 0.3333, 0.8333, 0.0687], ["C", 0.1667, 1.0, 0.0687], ["C", 0.3333, 0.3333, 0.0687], ["C", 0.5, 0.6667, 0.0687], ["C", 0.5, 0.1667, 0.0687], ["C", 0.6667, 0.5, 0.0687], ["C", 0.8333, 0.8333, 0.0687], ["C", 0.6667, 1.0, 0.0687], ["C", 0.8333, 0.3333, 0.0687], ["C", 0.0, 0.6667, 0.0687], ["C", 0.0, 0.1667, 0.0687], ["Si", 0.1667, 0.5, 0.11], ["Si", 0.3333, 0.8333, 0.11], ["Si", 0.1667, 1.0, 0.11], ["Si", 0.3333, 0.3333, 0.11], ["Si", 0.5, 0.6667, 0.11], ["Si", 0.5, 0.1667, 0.11], ["Si", 0.6667, 0.5, 0.11], ["Si", 0.8333, 0.8333, 0.11], ["Si", 0.6667, 1.0, 0.11], ["Si", 0.8333, 0.3333, 0.11], ["Si", 0.0, 0.6667, 0.11], ["Si", 0.0, 0.1667, 0.11], ["C", 0.1667, 0.6667, 0.1238], ["C", 0.3333, 0.0, 0.1238], ["C", 0.1667, 0.1667, 0.1238], ["C", 0.3333, 0.5, 0.1238], ["C", 0.5, 0.8333, 0.1238], ["C", 0.5, 0.3333, 0.1238], ["C", 0.6667, 0.6667, 0.1238], ["C", 0.8333, 0.0, 0.1238], ["C", 0.6667, 0.1667, 0.1238], ["C", 0.8333, 0.5, 0.1238], ["C", 0.0, 0.8333, 0.1238], ["C", 0.0, 0.3333, 0.1238], ["Si", 0.1667, 0.6667, 0.1651], ["Si", 0.3333, 0.0, 0.1651], ["Si", 0.1667, 0.1667, 0.1651], ["Si", 0.3333, 0.5, 0.1651], ["Si", 0.5, 0.8333, 0.1651], ["Si", 0.5, 0.3333, 0.1651], ["Si", 0.6667, 0.6667, 0.1651], ["Si", 0.8333, 0.0, 0.1651], ["Si", 0.6667, 0.1667, 0.1651], ["Si", 0.8333, 0.5, 0.1651], ["Si", 0.0, 0.8333, 0.1651], ["Si", 0.0, 0.3333, 0.1651], ["C", 1.0, 0.5, 0.1787], ["C", 0.1667, 0.8333, 0.1787], ["C", 0.0, 0.0, 0.1787], ["C", 0.1667, 0.3333, 0.1787], ["C", 0.3333, 0.6667, 0.1787], ["C", 0.3333, 0.1667, 0.1787], ["C", 0.5, 0.5, 0.1787], ["C", 0.6667, 0.8333, 0.1787], ["C", 0.5, 1.0, 0.1787], ["C", 0.6667, 0.3333, 0.1787], ["C", 0.8333, 0.6667, 0.1787], ["C", 0.8333, 0.1667, 0.1787], ["Si", 1.0, 0.5, 0.2201], ["Si", 0.1667, 0.8333, 0.2201], ["Si", 0.0, 0.0, 0.2201], ["Si", 0.1667, 0.3333, 0.2201], ["Si", 0.3333, 0.6667, 0.2201], ["Si", 0.3333, 0.1667, 0.2201], ["Si", 0.5, 0.5, 0.2201], ["Si", 0.6667, 0.8333, 0.2201], ["Si", 0.5, 1.0, 0.2201], ["Si", 0.6667, 0.3333, 0.2201], ["Si", 0.8333, 0.6667, 0.2201], ["Si", 0.8333, 0.1667, 0.2201], ["C", 0.1667, 0.6667, 0.2338], ["C", 0.3333, 0.0, 0.2338], ["C", 0.1667, 0.1667, 0.2338], ["C", 0.3333, 0.5, 0.2338], ["C", 0.5, 0.8333, 0.2338], ["C", 0.5, 0.3333, 0.2338], ["C", 0.6667, 0.6667, 0.2338], ["C", 0.8333, 0.0, 0.2338], ["C", 0.6667, 0.1667, 0.2338], ["C", 0.8333, 0.5, 0.2338], ["C", 0.0, 0.8333, 0.2338], ["C", 0.0, 0.3333, 0.2338], ["H", 0.1667, 0.6667, 0.2572], ["H", 0.3333, 0.0, 0.2572], ["H", 0.1667, 0.1667, 0.2572], ["H", 0.3333, 0.5, 0.2572], ["H", 0.5, 0.8333, 0.2572], ["H", 0.5, 0.3333, 0.2572], ["H", 0.6667, 0.6667, 0.2572], ["H", 0.8333, 0.0, 0.2572], ["H", 0.6667, 0.1667, 0.2572], ["H", 0.8333, 0.5, 0.2572], ["H", 0.0, 0.8333, 0.2572], ["H", 0.0, 0.3333, 0.2572], ["O", 0.9901, 0.9965, 0.9628], ["O", 0.9834, 0.8372, 0.7764], ["Nb", 0.0915, 0.0766, 0.8736], ["O", 0.1622, 0.8376, 0.6356], ["O", 0.5199, 0.714, 0.8909], ["O", 0.1378, 0.0311, 0.8381], ["Y", 0.321, 0.1105, 0.7229], ["O", 0.0014, 0.505, 0.9626], ["Y", 0.5145, 0.8095, 0.9365], ["O", 0.8659, 0.2062, 0.739], ["O", 0.5154, 0.5084, 0.6354], ["O", 0.4247, 0.39, 0.9072], ["O", 0.5678, 0.2178, 0.9058], ["Y", 0.9472, 0.8908, 0.7313], ["O", 0.2248, 0.7945, 0.8491], ["O", 0.1405, 0.8971, 0.7136], ["O", 0.3615, 0.6994, 0.6347], ["O", 0.3604, 0.8449, 0.9062], ["N", 0.5146, 0.2246, 0.6863], ["N", 0.5, 0.4987, 0.9621], ["O", 0.3244, 0.6657, 0.9628], ["O", 0.2302, 0.0744, 0.8962], ["O", 0.6676, 0.3362, 0.9644], ["Y", 0.1158, 0.7487, 0.678], ["Nb", 0.4925, 0.3348, 0.8026], ["O", 0.562, 0.7278, 0.6847], ["N", 0.6895, 0.4772, 0.8006], ["N", 0.336, 0.1869, 0.9609], ["O", 0.7088, 0.9678, 0.9102], ["O", 0.4214, 0.6802, 0.7639], ["Y", 0.3821, 0.0533, 0.9282], ["O", 0.1039, 0.5344, 0.6875], ["O", 0.7014, 0.7813, 0.8001], ["Nb", 0.7494, 0.5259, 0.8457], ["O", 0.8784, 0.8168, 0.6852], ["O", 0.4931, 0.9856, 0.9619], ["O", 0.2998, 0.8803, 0.7854], ["O", 0.0046, 0.0054, 0.6334], ["O", 0.9983, 0.2038, 0.6833], ["Nb", 0.489, 0.8332, 0.664], ["O", 0.4642, 0.4656, 0.771], ["O", 0.7153, 0.8925, 0.7316], ["O", 0.7516, 0.6669, 0.7459], ["O", 0.8407, 0.6667, 0.9646], ["Y", 0.5318, 0.6172, 0.7314], ["O", 0.5143, 0.1553, 0.8145], ["Y", 0.1247, 0.856, 0.8147], ["Y", 0.4097, 0.4826, 0.8655], ["Y", 0.609, 0.1777, 0.8619], ["O", 0.6657, 0.8266, 0.6346], ["O", 0.5332, 0.9339, 0.8508], ["O", 0.9114, 0.6758, 0.8231], ["O", 0.6435, 0.3181, 0.6332], ["O", 0.0343, 0.7356, 0.9104], ["Nb", 0.1125, 0.1669, 0.6582], ["O", 0.9391, 0.1111, 0.7927], ["N", 0.6774, 0.641, 0.8596], ["N", 0.1468, 0.337, 0.637], ["O", 0.8377, 0.1593, 0.9656], ["Nb", 0.737, 0.8048, 0.8865], ["O", 0.6413, 0.023, 0.7773], ["O", 0.3631, 0.6291, 0.833], ["O", 0.113, 0.1318, 0.742], ["O", 0.8253, 0.4454, 0.8726], ["O", 0.5499, 0.3527, 0.8476], ["Nb", 0.6835, 0.0429, 0.7327], ["O", 0.167, 0.3398, 0.9635], ["Nb", 0.4699, 0.0414, 0.7798], ["O", 0.658, 0.5275, 0.6814], ["O", 0.2069, 0.565, 0.8864], ["Nb", 0.0032, 0.3786, 0.6647], ["Nb", 0.9602, 0.8119, 0.9356], ["O", 0.6948, 0.8548, 0.9642], ["Y", 0.7474, 0.9983, 0.8218], ["N", 0.9417, 0.9492, 0.9083], ["Nb", 0.6468, 0.1952, 0.6649], ["Nb", 0.4598, 0.36, 0.6695], ["Y", 0.1526, 0.6392, 0.9307], ["Nb", 0.3599, 0.7664, 0.8661], ["O", 0.8296, 0.1981, 0.6349], ["O", 0.9649, 0.2324, 0.9108], ["O", 0.8291, 0.6766, 0.6326], ["Y", 0.9987, 0.36, 0.8715], ["O", 0.4132, 0.1899, 0.7688], ["O", 0.3303, 0.2151, 0.6341], ["O", 0.523, 0.0064, 0.6358], ["O", 0.002, 0.5052, 0.6338], ["O", 0.8187, 0.3315, 0.6824], ["Nb", 0.0335, 0.2292, 0.7628], ["Nb", 0.7904, 0.6877, 0.7867], ["O", 0.3466, 0.8229, 0.6858], ["O", 0.1493, 0.8384, 0.9609], ["Nb", 0.3477, 0.5393, 0.7925], ["O", 0.6387, 0.0271, 0.6885], ["N", 0.1604, 0.4144, 0.7781], ["Y", 0.6567, 0.4403, 0.9275], ["O", 0.1536, 0.2739, 0.8669], ["O", 0.8126, 0.2029, 0.8457], ["O", 0.2503, 0.1769, 0.6842], ["O", 0.364, 0.3887, 0.8202], ["Nb", 0.3355, 0.35, 0.9446], ["O", 0.7622, 0.686, 0.9154], ["Nb", 0.7207, 0.7029, 0.6629], ["O", 0.4029, 0.4328, 0.6994], ["O", 0.4981, 0.0463, 0.7364], ["O", 0.8576, 0.947, 0.8572], ["Nb", 0.8761, 0.0711, 0.9337]]}, "structure_after_r2scan": {"lattice_angstrom": [[9.228, 5.328, 0.0], [-9.228, 5.328, 0.0], [0.0, 0.0, 45.765]], "sites_fractional": [["Si", 0.0021, 0.5019, 0.5993], ["Si", 0.1674, 0.8355, 0.6001], ["Si", 0.9992, 0.9982, 0.5975], ["Si", 0.165, 0.3336, 0.5994], ["Si", 0.3354, 0.67, 0.599], ["Si", 0.3343, 0.1738, 0.5989], ["Si", 0.503, 0.5003, 0.5998], ["Si", 0.667, 0.832, 0.5987], ["Si", 0.5043, 0.001, 0.5993], ["Si", 0.6634, 0.3308, 0.5988], ["Si", 0.8344, 0.6676, 0.5977], ["Si", 0.8339, 0.1717, 0.5995], ["C", 0.1682, 0.6687, 0.5856], ["C", 0.3363, 0.004, 0.587], ["C", 0.1658, 0.1673, 0.5848], ["C", 0.3348, 0.5011, 0.5867], ["C", 0.5017, 0.8346, 0.5851], ["C", 0.5011, 0.3355, 0.5848], ["C", 0.667, 0.6668, 0.5849], ["C", 0.8327, 0.0019, 0.5861], ["C", 0.6669, 0.1671, 0.5849], ["C", 0.8331, 0.4989, 0.5861], ["C", 0.0011, 0.8334, 0.5846], ["C", 0.0007, 0.3355, 0.5851], ["Si", 0.1668, 0.6668, 0.5442], ["Si", 0.334, 0.0009, 0.5446], ["Si", 0.1665, 0.1669, 0.5437], ["Si", 0.3335, 0.5, 0.5444], ["Si", 0.5003, 0.8336, 0.5438], ["Si", 0.5002, 0.3337, 0.5438], ["Si", 0.6663, 0.6664, 0.5437], ["Si", 0.8329, 0.0004, 0.5441], ["Si", 0.6665, 0.1666, 0.5438], ["Si", 0.8332, 0.4993, 0.5441], ["Si", 0.0003, 0.8332, 0.5436], ["Si", 0.0002, 0.3337, 0.544], ["C", 0.1667, 0.5, 0.5301], ["C", 0.3333, 0.8333, 0.5301], ["C", 0.1667, 1.0, 0.5301], ["C", 0.3333, 0.3333, 0.5301], ["C", 0.5, 0.6667, 0.5301], ["C", 0.5, 0.1667, 0.5301], ["C", 0.6667, 0.5, 0.5301], ["C", 0.8333, 0.8333, 0.5301], ["C", 0.6667, 1.0, 0.5301], ["C", 0.8333, 0.3333, 0.5301], ["C", 0.0, 0.6667, 0.5301], ["C", 0.0, 0.1667, 0.5301], ["Si", 0.1667, 0.5, 0.4888], ["Si", 0.3333, 0.8333, 0.4888], ["Si", 0.1667, 1.0, 0.4888], ["Si", 0.3333, 0.3333, 0.4888], ["Si", 0.5, 0.6667, 0.4888], ["Si", 0.5, 0.1667, 0.4888], ["Si", 0.6667, 0.5, 0.4888], ["Si", 0.8333, 0.8333, 0.4888], ["Si", 0.6667, 1.0, 0.4888], ["Si", 0.8333, 0.3333, 0.4888], ["Si", 0.0, 0.6667, 0.4888], ["Si", 0.0, 0.1667, 0.4888], ["C", 0.1667, 0.6667, 0.475], ["C", 0.3333, 0.0, 0.475], ["C", 0.1667, 0.1667, 0.475], ["C", 0.3333, 0.5, 0.475], ["C", 0.5, 0.8333, 0.475], ["C", 0.5, 0.3333, 0.475], ["C", 0.6667, 0.6667, 0.475], ["C", 0.8333, 0.0, 0.475], ["C", 0.6667, 0.1667, 0.475], ["C", 0.8333, 0.5, 0.475], ["C", 0.0, 0.8333, 0.475], ["C", 0.0, 0.3333, 0.475], ["Si", 0.1667, 0.6667, 0.4337], ["Si", 0.3333, 0.0, 0.4337], ["Si", 0.1667, 0.1667, 0.4337], ["Si", 0.3333, 0.5, 0.4337], ["Si", 0.5, 0.8333, 0.4337], ["Si", 0.5, 0.3333, 0.4337], ["Si", 0.6667, 0.6667, 0.4337], ["Si", 0.8333, 0.0, 0.4337], ["Si", 0.6667, 0.1667, 0.4337], ["Si", 0.8333, 0.5, 0.4337], ["Si", 0.0, 0.8333, 0.4337], ["Si", 0.0, 0.3333, 0.4337], ["C", 1.0, 0.5, 0.4201], ["C", 0.1667, 0.8333, 0.4201], ["C", 0.0, 0.0, 0.4201], ["C", 0.1667, 0.3333, 0.4201], ["C", 0.3333, 0.6667, 0.4201], ["C", 0.3333, 0.1667, 0.4201], ["C", 0.5, 0.5, 0.4201], ["C", 0.6667, 0.8333, 0.4201], ["C", 0.5, 1.0, 0.4201], ["C", 0.6667, 0.3333, 0.4201], ["C", 0.8333, 0.6667, 0.4201], ["C", 0.8333, 0.1667, 0.4201], ["Si", 1.0, 0.5, 0.3787], ["Si", 0.1667, 0.8333, 0.3787], ["Si", 0.0, 0.0, 0.3787], ["Si", 0.1667, 0.3333, 0.3787], ["Si", 0.3333, 0.6667, 0.3787], ["Si", 0.3333, 0.1667, 0.3787], ["Si", 0.5, 0.5, 0.3787], ["Si", 0.6667, 0.8333, 0.3787], ["Si", 0.5, 1.0, 0.3787], ["Si", 0.6667, 0.3333, 0.3787], ["Si", 0.8333, 0.6667, 0.3787], ["Si", 0.8333, 0.1667, 0.3787], ["C", 0.1667, 0.6667, 0.365], ["C", 0.3333, 0.0, 0.365], ["C", 0.1667, 0.1667, 0.365], ["C", 0.3333, 0.5, 0.365], ["C", 0.5, 0.8333, 0.365], ["C", 0.5, 0.3333, 0.365], ["C", 0.6667, 0.6667, 0.365], ["C", 0.8333, 0.0, 0.365], ["C", 0.6667, 0.1667, 0.365], ["C", 0.8333, 0.5, 0.365], ["C", 0.0, 0.8333, 0.365], ["C", 0.0, 0.3333, 0.365], ["H", 0.1667, 0.6667, 0.3416], ["H", 0.3333, 0.0, 0.3416], ["H", 0.1667, 0.1667, 0.3416], ["H", 0.3333, 0.5, 0.3416], ["H", 0.5, 0.8333, 0.3416], ["H", 0.5, 0.3333, 0.3416], ["H", 0.6667, 0.6667, 0.3416], ["H", 0.8333, 0.0, 0.3416], ["H", 0.6667, 0.1667, 0.3416], ["H", 0.8333, 0.5, 0.3416], ["H", 0.0, 0.8333, 0.3416], ["H", 0.0, 0.3333, 0.3416], ["Si", 0.9956, 0.4968, 0.9989], ["Si", 0.1638, 0.8331, 0.999], ["Si", 0.9976, 0.9984, 0.9999], ["Si", 0.1644, 0.3322, 0.9992], ["Si", 0.3267, 0.6621, 0.0003], ["Si", 0.3354, 0.167, 0.9996], ["Si", 0.4985, 0.5, 0.9996], ["Si", 0.6708, 0.8347, 0.0009], ["Si", 0.4992, 0.9929, 0.9985], ["Si", 0.666, 0.3325, 0.9985], ["Si", 0.8341, 0.6651, 0.0015], ["Si", 0.8316, 0.1634, 0.0005], ["C", 0.1628, 0.6663, 0.0131], ["C", 0.3332, 0.9979, 0.0124], ["C", 0.1657, 0.1653, 0.0128], ["C", 0.3304, 0.4981, 0.0137], ["C", 0.4988, 0.8282, 0.0133], ["C", 0.5006, 0.3338, 0.0134], ["C", 0.6668, 0.6656, 0.0135], ["C", 0.8343, 0.9998, 0.0147], ["C", 0.6642, 0.1637, 0.0125], ["C", 0.8316, 0.4975, 0.0137], ["C", 0.0003, 0.8341, 0.0138], ["C", 0.9985, 0.3317, 0.013], ["Si", 0.1657, 0.6667, 0.0546], ["Si", 0.3333, 0.9995, 0.0544], ["Si", 0.1663, 0.1664, 0.0545], ["Si", 0.3326, 0.4994, 0.0548], ["Si", 0.4997, 0.8323, 0.0547], ["Si", 0.5003, 0.3336, 0.0546], ["Si", 0.6662, 0.666, 0.055], ["Si", 0.8337, 0.0, 0.0554], ["Si", 0.6659, 0.1661, 0.0543], ["Si", 0.8329, 0.4991, 0.0548], ["Si", 0.0006, 0.8338, 0.055], ["Si", 0.9999, 0.3332, 0.0546], ["C", 0.1667, 0.5, 0.0687], ["C", 0.3333, 0.8333, 0.0687], ["C", 0.1667, 1.0, 0.0687], ["C", 0.3333, 0.3333, 0.0687], ["C", 0.5, 0.6667, 0.0687], ["C", 0.5, 0.1667, 0.0687], ["C", 0.6667, 0.5, 0.0687], ["C", 0.8333, 0.8333, 0.0687], ["C", 0.6667, 1.0, 0.0687], ["C", 0.8333, 0.3333, 0.0687], ["C", 0.0, 0.6667, 0.0687], ["C", 0.0, 0.1667, 0.0687], ["Si", 0.1667, 0.5, 0.11], ["Si", 0.3333, 0.8333, 0.11], ["Si", 0.1667, 1.0, 0.11], ["Si", 0.3333, 0.3333, 0.11], ["Si", 0.5, 0.6667, 0.11], ["Si", 0.5, 0.1667, 0.11], ["Si", 0.6667, 0.5, 0.11], ["Si", 0.8333, 0.8333, 0.11], ["Si", 0.6667, 1.0, 0.11], ["Si", 0.8333, 0.3333, 0.11], ["Si", 0.0, 0.6667, 0.11], ["Si", 0.0, 0.1667, 0.11], ["C", 0.1667, 0.6667, 0.1238], ["C", 0.3333, 0.0, 0.1238], ["C", 0.1667, 0.1667, 0.1238], ["C", 0.3333, 0.5, 0.1238], ["C", 0.5, 0.8333, 0.1238], ["C", 0.5, 0.3333, 0.1238], ["C", 0.6667, 0.6667, 0.1238], ["C", 0.8333, 0.0, 0.1238], ["C", 0.6667, 0.1667, 0.1238], ["C", 0.8333, 0.5, 0.1238], ["C", 0.0, 0.8333, 0.1238], ["C", 0.0, 0.3333, 0.1238], ["Si", 0.1667, 0.6667, 0.1651], ["Si", 0.3333, 0.0, 0.1651], ["Si", 0.1667, 0.1667, 0.1651], ["Si", 0.3333, 0.5, 0.1651], ["Si", 0.5, 0.8333, 0.1651], ["Si", 0.5, 0.3333, 0.1651], ["Si", 0.6667, 0.6667, 0.1651], ["Si", 0.8333, 0.0, 0.1651], ["Si", 0.6667, 0.1667, 0.1651], ["Si", 0.8333, 0.5, 0.1651], ["Si", 0.0, 0.8333, 0.1651], ["Si", 0.0, 0.3333, 0.1651], ["C", 1.0, 0.5, 0.1787], ["C", 0.1667, 0.8333, 0.1787], ["C", 0.0, 0.0, 0.1787], ["C", 0.1667, 0.3333, 0.1787], ["C", 0.3333, 0.6667, 0.1787], ["C", 0.3333, 0.1667, 0.1787], ["C", 0.5, 0.5, 0.1787], ["C", 0.6667, 0.8333, 0.1787], ["C", 0.5, 1.0, 0.1787], ["C", 0.6667, 0.3333, 0.1787], ["C", 0.8333, 0.6667, 0.1787], ["C", 0.8333, 0.1667, 0.1787], ["Si", 1.0, 0.5, 0.2201], ["Si", 0.1667, 0.8333, 0.2201], ["Si", 0.0, 0.0, 0.2201], ["Si", 0.1667, 0.3333, 0.2201], ["Si", 0.3333, 0.6667, 0.2201], ["Si", 0.3333, 0.1667, 0.2201], ["Si", 0.5, 0.5, 0.2201], ["Si", 0.6667, 0.8333, 0.2201], ["Si", 0.5, 1.0, 0.2201], ["Si", 0.6667, 0.3333, 0.2201], ["Si", 0.8333, 0.6667, 0.2201], ["Si", 0.8333, 0.1667, 0.2201], ["C", 0.1667, 0.6667, 0.2338], ["C", 0.3333, 0.0, 0.2338], ["C", 0.1667, 0.1667, 0.2338], ["C", 0.3333, 0.5, 0.2338], ["C", 0.5, 0.8333, 0.2338], ["C", 0.5, 0.3333, 0.2338], ["C", 0.6667, 0.6667, 0.2338], ["C", 0.8333, 0.0, 0.2338], ["C", 0.6667, 0.1667, 0.2338], ["C", 0.8333, 0.5, 0.2338], ["C", 0.0, 0.8333, 0.2338], ["C", 0.0, 0.3333, 0.2338], ["H", 0.1667, 0.6667, 0.2572], ["H", 0.3333, 0.0, 0.2572], ["H", 0.1667, 0.1667, 0.2572], ["H", 0.3333, 0.5, 0.2572], ["H", 0.5, 0.8333, 0.2572], ["H", 0.5, 0.3333, 0.2572], ["H", 0.6667, 0.6667, 0.2572], ["H", 0.8333, 0.0, 0.2572], ["H", 0.6667, 0.1667, 0.2572], ["H", 0.8333, 0.5, 0.2572], ["H", 0.0, 0.8333, 0.2572], ["H", 0.0, 0.3333, 0.2572], ["O", 0.9834, 0.9872, 0.9631], ["O", 0.975, 0.779, 0.7771], ["Nb", 0.0685, 0.0129, 0.8759], ["O", 0.1642, 0.8354, 0.635], ["O", 0.5017, 0.6482, 0.8904], ["O", 0.1367, 0.9625, 0.8439], ["Y", 0.313, 0.047, 0.7195], ["O", 0.9935, 0.4936, 0.9636], ["Y", 0.5017, 0.738, 0.937], ["O", 0.8587, 0.1557, 0.7402], ["O", 0.5183, 0.4995, 0.6358], ["O", 0.4306, 0.3471, 0.9068], ["O", 0.5499, 0.155, 0.9046], ["Y", 0.9379, 0.8363, 0.7315], ["O", 0.2127, 0.724, 0.849], ["O", 0.1188, 0.8384, 0.711], ["O", 0.3512, 0.6909, 0.635], ["O", 0.3495, 0.7854, 0.9064], ["N", 0.5189, 0.2009, 0.6867], ["N", 0.483, 0.4996, 0.9617], ["O", 0.312, 0.6545, 0.9642], ["O", 0.1826, 0.9958, 0.9048], ["O", 0.6683, 0.3362, 0.9632], ["Y", 0.1219, 0.7125, 0.6732], ["Nb", 0.4815, 0.2752, 0.8007], ["O", 0.5413, 0.7007, 0.6844], ["N", 0.678, 0.4176, 0.7999], ["N", 0.3417, 0.1774, 0.9617], ["O", 0.683, 0.9059, 0.9101], ["O", 0.4117, 0.6245, 0.7639], ["Y", 0.3681, 0.0086, 0.9312], ["O", 0.1227, 0.5113, 0.6874], ["O", 0.6934, 0.7211, 0.801], ["Nb", 0.7371, 0.4648, 0.8455], ["O", 0.8505, 0.8078, 0.686], ["O", 0.4903, 0.9676, 0.9632], ["O", 0.2885, 0.8203, 0.7857], ["O", 0.0006, 0.9945, 0.6337], ["O", 0.0091, 0.1903, 0.6839], ["Nb", 0.4879, 0.8202, 0.6637], ["O", 0.4568, 0.4116, 0.77], ["O", 0.7006, 0.8413, 0.7326], ["O", 0.7432, 0.6156, 0.7456], ["O", 0.849, 0.6763, 0.9657], ["Y", 0.5264, 0.5724, 0.7302], ["O", 0.4988, 0.0945, 0.8136], ["Y", 0.1145, 0.7951, 0.8157], ["Y", 0.4062, 0.4186, 0.8638], ["Y", 0.5914, 0.1098, 0.8613], ["O", 0.6586, 0.8162, 0.635], ["O", 0.5226, 0.8701, 0.8507], ["O", 0.9011, 0.6136, 0.8232], ["O", 0.6415, 0.3087, 0.6348], ["O", 0.0163, 0.6809, 0.9125], ["Nb", 0.1198, 0.1493, 0.6583], ["O", 0.9321, 0.0546, 0.7934], ["N", 0.6692, 0.5783, 0.8604], ["N", 0.1475, 0.3217, 0.6373], ["O", 0.8315, 0.1435, 0.9649], ["Nb", 0.7223, 0.7502, 0.8877], ["O", 0.6321, 0.9713, 0.7775], ["O", 0.355, 0.5634, 0.8331], ["O", 0.1025, 0.0721, 0.7426], ["O", 0.8053, 0.3861, 0.8756], ["O", 0.5363, 0.2916, 0.847], ["Nb", 0.6776, 0.9963, 0.7319], ["O", 0.1713, 0.332, 0.9626], ["Nb", 0.4573, 0.9817, 0.7789], ["O", 0.6524, 0.5125, 0.683], ["O", 0.1925, 0.504, 0.8873], ["Nb", 0.0115, 0.3593, 0.6646], ["Nb", 0.9737, 0.7919, 0.9358], ["O", 0.688, 0.8475, 0.9649], ["Y", 0.7378, 0.939, 0.8214], ["N", 0.9152, 0.902, 0.9097], ["Nb", 0.6576, 0.1802, 0.6647], ["Nb", 0.465, 0.3343, 0.669], ["Y", 0.1426, 0.5876, 0.9297], ["Nb", 0.3504, 0.7027, 0.867], ["O", 0.8306, 0.1915, 0.6351], ["O", 0.9306, 0.1797, 0.9107], ["O", 0.8301, 0.6706, 0.6335], ["Y", 0.9858, 0.3006, 0.8713], ["O", 0.4032, 0.131, 0.7669], ["O", 0.3294, 0.2044, 0.6344], ["O", 0.5274, 0.9988, 0.6358], ["O", 0.0094, 0.5021, 0.6355], ["O", 0.8264, 0.3142, 0.6834], ["Nb", 0.0249, 0.1714, 0.763], ["Nb", 0.7816, 0.6286, 0.7864], ["O", 0.3525, 0.8294, 0.6854], ["O", 0.1539, 0.8382, 0.9619], ["Nb", 0.3397, 0.4811, 0.7919], ["O", 0.6469, 0.0065, 0.6877], ["N", 0.1499, 0.356, 0.7788], ["Y", 0.6621, 0.3852, 0.9197], ["O", 0.1397, 0.211, 0.8691], ["O", 0.7977, 0.143, 0.8457], ["O", 0.2448, 0.1333, 0.6842], ["O", 0.3485, 0.3209, 0.8185], ["Nb", 0.3386, 0.3326, 0.9438], ["O", 0.7462, 0.6378, 0.9158], ["Nb", 0.7077, 0.6843, 0.6623], ["O", 0.3902, 0.3969, 0.6974], ["O", 0.4901, 0.9907, 0.7356], ["O", 0.8513, 0.8892, 0.8574], ["Nb", 0.8464, 0.0235, 0.9359]]}, "definitions": "The barrier for holes is the channel's valence edge less the insulator's, and that for electrons is the insulator's conduction edge less the channel's. By our own rule, the glass's valence edge passes over one filled level for every 20 anions, which in oxides usually puts it 0.2 to 0.7 eV under the highest, and with nitrogen can put it further. Its conduction edge passes over up to as many empty levels that are spread over fewer than ten atoms.", "run_times": ["r²SCAN and HSE06 on the channel's crystal (8 atoms): 8 s on 16 vCPUs (Intel Xeon).", "melt, quench and vibrations of the glass with PET-MAD, 6 runs (105 atoms): 1,678 to 1,770 s each on 4 vCPUs (AMD EPYC).", "r²SCAN relaxation of the glass in the DFT code, 6 runs (105 atoms): 185 to 627 s each on 16 vCPUs (AMD EPYC, Intel Xeon).", "levels of the glass in the DFT code, once with HSE06 and twice with dielectric-dependent PBE0, 6 runs (105 atoms): 272 to 821 s each on 16 vCPUs (AMD EPYC, Intel Xeon).", "melt and quench of the insulator on the channel with PET-MAD, 10 runs (275 atoms): 678 to 1,442 s each on 16 vCPUs (AMD EPYC, Intel Xeon).", "r²SCAN relaxation of the stack in the DFT code, 10 runs (371 atoms): 176 to 492 s each on 16 vCPUs (AMD EPYC, Intel Xeon)."]}